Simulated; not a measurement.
{"formula": "Bi4Cu4S9", "space_group": "Pnma", "property": "point defect", "of": {"defect": "P on S's site", "site": ["S", "4c", 0.1899, 0.25, 0.2473]}, "method": {"name": "HSE06 supercell at one k-point, with the atoms held where r²SCAN left them after a search in PBEsol, and corrected for its size", "program": "VASP 6.6.1, with our DFT code for the band gap and the permittivities, and pydefect 0.10.1 for the correction"}, "notes": ["Only the nearest neighbours are listed, so longer bonds may be left out.", "The remaining notes are on the crystal's structure and ground state.", "The ground state's band edges weren't searched for again with spin–orbit coupling, so its gap with that may be too wide. The ground state's two gaps alone don't show whether spin–orbit coupling has inverted the bands.", "r²SCAN puts Cu's and Ag's filled d levels too high, so such a compound's gap is typically 0.6 to 1.1 eV too narrow, and can close.", "With spin–orbit coupling a gap in r²SCAN is usually too narrow, unless the bands are inverted, so it needn't be nearer the real one than the gap without."], "caution": "Some of these results are doubtful; see the notes after them.", "values": {"host_band_gap_eV": 1.55, "stable_charges": [0, -1], "transition_levels": [{"charges": "0/-1", "above_valence_band_eV": null, "below_conduction_band_eV": null}]}, "structure": {"cell": {"a": 31.896, "b": 3.924, "c": 11.616}, "sites": [["Bi", "4c", 0.0275, 0.25, 0.1302], ["Bi", "4c", 0.2205, 0.25, 0.8524], ["Bi", "4c", 0.3918, 0.25, 0.2644], ["Bi", "4c", 0.4097, 0.25, 0.896], ["Cu", "4c", 0.0153, 0.25, 0.5816], ["Cu", "4c", 0.1362, 0.25, 0.1122], ["Cu", "4c", 0.1947, 0.25, 0.5657], ["Cu", "4c", 0.3053, 0.25, 0.6575], ["S", "4c", 0.0203, 0.25, 0.3691], ["S", "4c", 0.0303, 0.25, 0.8842], ["S", "4c", 0.0857, 0.25, 0.6089], ["S", "4c", 0.1435, 0.25, 0.9195], ["S", "4c", 0.154, 0.25, 0.4027], ["S", "4c", 0.1899, 0.25, 0.2473], ["S", "4c", 0.2628, 0.25, 0.5068], ["S", "4c", 0.3165, 0.25, 0.1733], ["S", "4c", 0.4023, 0.25, 0.6683]], "relaxed_in": "r²SCAN", "starting_structure": "a measured one from the Crystallography Open Database"}, "ground_state": {"method": "r²SCAN", "program": "our DFT code", "energy_above_hull_meV_per_atom": 17, "magnetic_order": "none"}, "notes_on_the_results": {"notes": ["Charges from +1 to −1 were calculated, in a supercell of 204 atoms whose images lie 11.6 Å apart. There, at one mean-value k-point, away from Γ, VASP relaxed eleven defect structures with PBEsol, and then, with r²SCAN, the best at each charge that the defect held. A relaxation stops, often at its first step in the second functional, once it is predicted to gain under 4 meV more in the first or 8 meV in the second, and that gain is counted. One that runs out of steps may have up to 50 meV left. The size correction (after Kumagai and Oba) uses a static permittivity of 22 to 103 by axis. Of three sites it is on the one that is lowest at a charge of −1, by 0.44 and 0.72 eV in PBEsol. Its other charges were started only there, and on another site its levels may differ. Of the nine sites that S has, only three were calculated.", "VASP then ran HSE06 on three of the defect's structures and on the perfect cell, with the atoms held. Those are the states that were stable in r²SCAN or might become so, and the hybrid hasn't tested any other charge. The valence-band top is the perfect cell's highest level, moved by r²SCAN's step from its k-point to the true top, and the gap of 1.5 eV is HSE06's by our DFT code. These values leave out spin–orbit coupling, which narrows the ground state's gap by 0.48 eV.", "A carrier that is widely spread in r²SCAN isn't shown to be localised in the hybrid. In so small a cell its exchange with itself and the size correction then make its level too deep, so that isn't settled. In our tests such acceptors came out 0.15 to 0.35 eV deeper than measured.", "As the Fermi level rises through the gap, the defect's charge goes from 0 to −1. (0/−1) isn't settled, and came out 0.37 eV above the valence-band top and 1.18 eV below the conduction-band bottom. No positive state was found to be stable in the gap (though the crossing (+1/0) lies only 0.02 eV inside the valence band).", "Counting from the valence-band top, the study from r²SCAN's energies, in the same gap, has (0/−1) not settled.", "At a charge of −1, it has 1 S at 2.14 Å and 3 Cu at 2.21 to 2.32 Å, where S had 1 S at 2.14 Å and 3 Cu at 2.23 to 2.32 Å. At a charge of 0, with one unpaired electron and 60% of the atoms' spin on one P and three Cu, it has 1 S at 2.13 Å and 3 Cu at 2.24 to 2.33 Å, where S had 1 S at 2.14 Å and 3 Cu at 2.23 to 2.32 Å.", "At a charge of 0 the structure wasn't relaxed in the hybrid, and may spread the hole too far in so polar a crystal, so its level may be deeper.", "The remaining notes are on the crystal's structure and ground state.", "Learned potentials relaxed some other structures of this formula and put them higher, and DFT didn't calculate them, so one may still be lower."], "on_the_method": {"known_error": "Only two deep acceptors' levels were checked, which were 0.06 and 0.13 eV deeper than measured."}}, "run_times": {"this_property": ["Our DFT code, r²SCAN single point (68 atoms, 10 k-points): 23 s on 16 vCPUs (AMD EPYC).", "Our DFT code, HSE06 single point with band energies (68 atoms, 6 k-points, bands at 3 k-points): 16 min on 32 vCPUs (Intel Xeon).", "Our DFT code, r²SCAN single point with band energies (68 atoms, 16 k-points, bands at 4 k-points): 26 s on 16 vCPUs (AMD EPYC).", "Our DFT code, r²SCAN DFPT Γ-point phonons, permittivity and Born charges with their ground state (68 atoms, 20 k-points, 88-point k-mesh for the density and further k-points of its own for the field's response): 23 min on 32 vCPUs (AMD EPYC).", "pydefect, finite-size charge corrections, 32 runs: 4 to 18 s each on 4 vCPUs, summing to 4.6 min.", "Its runs, timed or not, include those on the perfect crystal, and the semilocal search for the defect's structures."]}}